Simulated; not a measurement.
{"formula": "ZrP2S7", "space_group": "Fddd", "property": "vacancy", "of": {"defect": "S vacancy", "site": ["S", "32h", 0.0889, 0.3441, 0.732], "charge": 0}, "method": {"name": "r²SCAN+rVV10 supercell, relaxed in a fixed cell", "program": "dft", "known_error": "In 25 pure metals the vacancy's energy was 0.3 eV from the measured one on average and up to 1.1 eV off, and five vacancies other than O's in compounds with a gap were 0.2 to 1.1 eV too low; no alloy or metallic compound was checked, and of magnetic compounds only two oxides, whose O vacancies were 0.3 and 0.9 eV too high."}, "notes": ["It is in a supercell of 120 atoms that repeats every 14.9 Å.", "In the compound the chemical potential of S is at most its element's, and wherever it is lower, the vacancy costs less by as much.", "Only the neutral defect was calculated, though in a crystal with a gap a charged one may cost less.", "An element's sites are numbered in the order in which the structure lists them.", "The remaining notes are on the crystal's structure and ground state.", "The gap in r²SCAN+rVV10 is typically 20 to 30% too narrow, by our tests."], "structure": {"origin_choice": 2, "cell": {"a": 8.622, "b": 14.912, "c": 29.794}, "sites": [["Zr", "16g", 0.125, 0.125, 0.0152], ["P", "32h", 0.1294, 0.317, 0.182], ["S", "16f", 0.125, 0.4011, 0.125], ["S", "32h", 0.0318, 0.2836, 0.4242], ["S", "32h", 0.0751, 0.0039, 0.9474], ["S", "32h", 0.0889, 0.3441, 0.732]], "relaxed_in": "r²SCAN+rVV10", "starting_structure": "a calculated one from the Materials Project"}, "values": {"formation_energy_with_its_atom_put_in_its_element_eV": 1.21, "the_same_with_no_atom_moved_eV": 1.64, "element_as": "orthorhombic S₈ (space group Fddd)", "change_of_net_moment_muB": 0.0}, "ground_state": {"method": "r²SCAN+rVV10", "program": "dft", "energy_above_hull_meV_per_atom": 0, "magnetic_order": "none"}, "notes_on_the_results": {"notes": ["Of the sites that DFT relaxed, the cheapest is S4.", "Relaxing moves the nearest atom, P, by 0.29 Å inwards.", "The crystal's gap in r²SCAN+rVV10 is 1.85 eV, and the vacancy leaves no level deep in it, and no free electrons or holes. Its filled levels lie up to about 0.2 eV above the valence band, so any electrons that it frees lie there or lower.", "A learned potential (PET-OMat) gave DFT its first guesses, and found no other low minimum by pushing the atoms around this vacancy. From the undistorted crystal, DFT reached the same energy. Also relaxed: S2, 0.24 eV higher (its largest move is S's 0.45 Å); S3, 0.30 eV higher (its largest move is P's 0.53 Å and its shortest new contact is P–Zr at 2.89 Å); S1, 0.38 eV higher (its largest move is S's 0.63 Å and its shortest new contact is P–P at 2.55 Å)."]}, "run_times": {"this_property": ["The learned potential PET-OMat, relaxations of a supercell with a vacancy (119 atoms, 4 defect positions): 90 s on 16 vCPUs (AMD EPYC).", "r²SCAN+rVV10 relaxation in a fixed cell, 9 runs (3 k-points): from 44 s (119 atoms, 6 steps) to 88 s (119 atoms, 11 steps) on 16 vCPUs (AMD EPYC), summing to 9.2 min.", "r²SCAN+rVV10 single point, 22 runs: from 10 s (40 atoms, 27 k-points) to 70 s (119 atoms, 3 k-points, spin-polarised) on 16 vCPUs (AMD EPYC), summing to 17 min.", "r²SCAN+rVV10 single point (40 atoms, 9 k-points): 19 s on 4 vCPUs (AMD EPYC).", "Together these used 7.4 vCPU-hours.", "Its runs, timed or not, include those on the perfect crystal, but not any shared ones behind its element's energy."]}}